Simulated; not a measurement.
{"formula": "La2OI3", "space_group": "C2/m", "property": "orbital make-up of the electronic states", "method": {"name": "r²SCAN+rVV10, with Löwdin's projections of the states", "program": "our DFT code", "known_error": "In our tests on 61 crystals, our DFT code and VASP agreed within 0.05 eV on a centre and 1 point on a share nine times in ten, but another choice of orbitals often changes a share by 10 to 60% of itself, and typically moves a centre by 0.1 eV, or by 0.3 for an early metal's d and 0.7 for a metal's p."}, "notes": ["Our DFT code projects the states on free atoms' orbitals, made orthogonal by Löwdin's method, and our own script averages over energy, so counts and shares are approximate.", "A shell's centre is the mean energy of the middle 80% of its filled states, over all its element's atoms, and its marks are the means around their 10% and 90% points. Its count includes its share of the bonds, so a formally empty shell has one too.", "What a shell has below the lowest energy that is counted, as in the 2s bands of N, O and F, is left out, so its count can be short.", "Energies are from the valence-band top, and states are counted down to −12 eV. A shell may have gaps between its marks, so its centre is a mean and needn't be a level. Weight in a distant band can pull a mark far out, and the centre too.", "The shares of the highest filled and the lowest empty state are means over any states that are degenerate with them. Those within 0.3 eV can differ, since a flatter band nearby can outweigh that state.", "The rest of the states lies in shells that aren't named, such as most elements' outer s, or in no orbital, as between the atoms. Most metals' empty p shells aren't projected on, so their neighbours' counts and shares take in part of that weight.", "The d shell of La is wide enough to take in part of the neighbours' states, so its weight in the filled states can be too high.", "The f shell of La is empty in the free atom, so its count is mixed in from other states, and its weight in the filled states depends much on the projection.", "r²SCAN puts the empty f levels of La too low, so their share of the lowest empty states can be too high.", "These states are calculated without spin–orbit coupling, which would split I 5p."], "caution": "The crystal's structure or ground state is in some doubt; see the notes after the results.", "structure": {"cell": {"a": 18.62, "b": 4.247, "c": 11.925, "beta": 121.02}, "sites": [["La", "4i", 0.0745, 0, 0.4556], ["La", "4i", 0.3728, 0, 0.2267], ["O", "4i", 0.0764, 0, 0.6617], ["I", "4i", 0.1618, 0, 0.0128], ["I", "4i", 0.2718, 0, 0.3815], ["I", "4i", 0.452, 0, 0.7732]], "relaxed_in": "r²SCAN+rVV10", "starting_structure": "a calculated one from the Alexandria database"}, "values": {"filled_shells": {"La 5d": {"electrons_per_atom": 1.5, "centre_eV": -3.62, "lower_mark_eV": -5.3, "upper_mark_eV": -0.1}, "La 4f": {"electrons_per_atom": 0.2, "centre_eV": -3.19, "lower_mark_eV": -5.2, "upper_mark_eV": -0.1}, "O 2p": {"electrons_per_atom": 4.7, "centre_eV": -4.93, "lower_mark_eV": -5.5, "upper_mark_eV": -4.0}, "I 5p": {"electrons_per_atom": 5.2, "centre_eV": -3.69, "lower_mark_eV": -4.9, "upper_mark_eV": -2.6}}, "shares_within_0.3_eV_of_the_valence_band_top_percent": {"La 5d": 68, "La 4f": 9, "I 5p": 7, "O 2p": 4, "the rest": 12}, "shares_within_0.3_eV_of_the_conduction_band_bottom_percent": {"La 5d": 62, "La 4f": 21, "I 5p": 8, "O 2p": 1, "the rest": 7}, "shares_of_the_highest_filled_state_percent": {"La 5d": 70, "La 4f": 11, "O 2p": 6, "I 5p": 4, "the rest": 8}, "shares_of_the_lowest_empty_state_percent": {"La 5d": 69, "I 5p": 12, "La 4f": 11, "O 2p": 1, "the rest": 8}}, "ground_state": {"method": "r²SCAN+rVV10", "program": "our DFT code", "energy_above_hull_meV_per_atom": 61, "magnetic_order": "none"}, "notes_on_the_results": {"notes": ["The remaining notes are on the crystal's structure and ground state.", "At its size, the gap in r²SCAN+rVV10 is typically 20 to 40% too narrow, by our tests, and can be under half the real one."]}, "run_times": {"this_property": ["Our DFT code, r²SCAN+rVV10 single point with density of states (12 atoms, 8×8×8 k-mesh, 14×14×14 k-mesh for the density of states): 5.4 min on 16 vCPUs (Intel Xeon)."]}}